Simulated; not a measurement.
{"formula": "Y2Cu2O5", "space_group": "C2/m", "property": "relaxed structure and formation energy", "method": {"name": "r²SCAN", "program": "dft", "known_error": "On oxides and halides in our tests, it missed measured formation enthalpies by 0.07 eV per atom and volumes by 1% on average. Its competing phases and elements may have used any of our builds. Put on one zero, their energies agreed within 0.13 meV per atom in nine of ten, but about one magnetic run in fifty ended in another state."}, "notes": ["A learned potential took the relaxation's first steps, and DFT finished it. No distortion of lower symmetry was looked for, except any that an order of spins or orbitals brings, so the crystal may be unstable against one.", "The hull is built from a list of measured and predicted phases of these elements, in the same method. Most of those were relaxed by a learned potential and then loosely by DFT, which in a few left the potential's cell as it was.", "In our tests the cohesive energies of 22 transition metals missed by 0.4 eV per atom on average, and a compound carries its elements' errors in proportion.", "A label such as O1 counts that element's sites, in the structure's order.", "The formation energy is relative to hcp Y (ferromagnetic in r²SCAN, unlike the real metal; the moments lower that metal by about 40 meV per Y atom), fcc Cu and O₂ molecules.", "Its gap is called direct or indirect in the zone of the magnetic cell, which is twice as large as the crystal's primitive cell and folds its bands.", "r²SCAN can choose the wrong magnetic order, or give one to a crystal that really has none."], "caution": "Some of these results are doubtful; see the notes after them.", "structure": {"cell": {"a": 12.34, "b": 3.894, "c": 4.89, "beta": 111.68}, "sites": [["Y", "4i", 0.3816, 0, 0.0977], ["Cu", "4i", 0.1033, 0, 0.3983], ["O", "2a", 0, 0, 0], ["O", "4i", 0.1903, 0, 0.8042], ["O", "4i", 0.4096, 0, 0.6245]], "relaxed_in": "r²SCAN", "before_relaxation": {"source": "a calculated one from the Alexandria database", "space_group": "C2/m", "cell": {"a": 12.53, "b": 3.955, "c": 4.899, "beta": 111.76}, "sites": [["Y", "4i", 0.3813, 0, 0.0962], ["Cu", "4i", 0.1016, 0, 0.4001], ["O", "2a", 0, 0, 0], ["O", "4i", 0.1899, 0, 0.8072], ["O", "4i", 0.4104, 0, 0.6256]]}}, "values": {"formation_energy_eV_per_atom": -2.432, "energy_above_hull_meV_per_atom": 61, "cohesive_energy_eV_per_atom": 5.79, "band_gap_eV": 0.95, "gap_is_direct": false, "least_direct_gap_eV": 1.28, "density_g_per_cm3": 5.85, "volume_Å3_per_atom": 12.13, "magnetic_order": "antiferromagnetic", "kind_of_order_is_decided_in_this_method": true, "net_moment_μB_per_formula_unit": 0.0, "dimensions_of_bonding": 3, "is_polar": false, "nearest_neighbours_Å": {"Cu–O": 1.88, "Y–O": 2.26}, "neighbours": {"Y": "8 O at 2.26 to 2.58 Å [YO₈ cube]", "Cu": "4 O (1 at 1.88, 1 at 1.89 and 2 at 1.95 Å) [CuO₄ square, angles 86 to 94°]", "O1": "2 Cu at 1.89 Å (180° apart) and 4 Y at 2.58 Å", "O2": "1 Cu at 1.88 Å and 3 Y (2 at 2.26 and 1 at 2.27 Å)", "O3": "2 Cu at 1.95 Å (171° apart) and 3 Y (1 at 2.43, 1 at 2.46 and 1 at 2.47 Å)"}, "shortest_distances_of_other_pairs_Å": {"Cu–Cu": 3.06, "Y–Cu": 3.09, "Y–Y": 3.39}, "lowest_mixture_of_other_formulas": [{"formula": "Y2O3", "space_group": "Ia-3", "share_of_atoms": 0.556, "formation_energy_eV_per_atom": -3.871, "structure_is_from": "the Materials Project"}, {"formula": "CuO", "space_group": "C2/c", "share_of_atoms": 0.444, "formation_energy_eV_per_atom": -0.771, "structure_is_from": "the Materials Project"}], "energy_above_that_mixture_meV_per_atom": 61}, "measured": ["Measured on Y2Cu2O5 (Pna21): formation enthalpy -2210 kJ/mol (powder, 298.15 K).", "Measured on Y2Cu2O5 (Pna21): volume 13.14 Å³/atom (diffraction).", "Measured on Y2Cu2O5 (Pna21): volume 13.07 Å³/atom (diffraction)."], "notes_on_the_results": {"notes": ["Through its 8 O, Y shares a face with 1 Y, edges with 5 Y and 6 Cu, and corners with 4 Y and 1 Cu. Through its 4 O, Cu shares edges with 6 Y, and corners with 1 Y and 3 Cu (Cu–O–Cu 171 to 180°).", "Another structure of this formula, a measured one (COD 1539599) in space group Pna2_1, lies 30 meV per atom below the crystal. That structure has a formation energy of −2.462 eV per atom and 13.1 Å³ per atom, and is listed with 36 atoms in its primitive cell. On its own mesh of k-points, that structure's gap is 1.5 eV in r²SCAN (a full calculation may find another magnetic order, and a gap that differs by about 1 eV).", "Without a U, the gap in r²SCAN of a compound with moments on an open d shell can be several times too narrow."]}, "run_times": {"relaxation_and_ground_state": ["The learned potential PET-MAD, first guess at the structure, which DFT may not use (9 atoms): 16 s on 4 vCPUs (AMD EPYC).", "r²SCAN single point, 6 runs (9 atoms): from 8 s (80 k-points, spin-polarised) to 20 s (288 k-points, spin-polarised, light settings) on 4 vCPUs (AMD EPYC), summing to 78 s.", "r²SCAN single point, 12 runs (spin-polarised): from 9 s (18 atoms, 120 k-points, light settings) to 20 s (18 atoms, 180 k-points) on 16 vCPUs (AMD EPYC), summing to 3.0 min.", "r²SCAN relaxation, 3 runs (spin-polarised): from 15 s (9 atoms, 360 k-points, 5 steps) to 22 s (9 atoms, 360 k-points, 7 steps) on 16 vCPUs (AMD EPYC), summing to 59 s.", "r²SCAN single point (9 atoms, 243 k-points, spin-polarised, light settings): 2.2 min on 4 vCPUs (AMD EPYC).", "r²SCAN single point with band energies, 3 runs (18 atoms, 180 k-points, spin-polarised): from 19 s (bands at 15 k-points) to 52 s (bands at 294 k-points) on 16 vCPUs, summing to 2.0 min.", "Together these used 1.8 vCPU-hours."]}}